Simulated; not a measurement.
{"formula": "Sr2GaAlSe5", "space_group": "Cmc2_1", "property": "point defect", "of": {"defect": "Li on Sr's site", "site": ["Sr", "4a", 0, 0.1156, 0]}, "method": {"name": "HSE06 supercell at one k-point, with the atoms held where r²SCAN+rVV10 left them after a search in PBEsol, and corrected for its size", "program": "VASP 6.6.1, with our DFT code for the band gap and the permittivities, and pydefect 0.10.1 for the correction", "known_error": "Only two deep acceptors' levels were checked, which were 0.06 and 0.13 eV deeper than measured; it binds localised holes less deeply than our study in r²SCAN, by up to 2 eV in the widest gaps."}, "notes": ["This Li has no valence electron left to give once the defect's charge is −1, so at +1 the further holes are on the host's atoms. Only the nearest neighbours are listed, so longer bonds may be left out.", "The remaining notes are on the crystal's structure and ground state.", "The gap in r²SCAN+rVV10 is typically 20 to 30% too narrow, by our tests."], "caution": "Some of these results are doubtful; see the notes after them.", "structure": {"cell": {"a": 3.889, "b": 18.713, "c": 12.404}, "sites": [["Sr", "4a", 0, 0.1156, 0], ["Sr", "4a", 0, 0.1231, 0.3794], ["Ga", "4a", 0, 0.4371, 0.2329], ["Al", "4a", 0, 0.2265, 0.6575], ["Se", "4a", 0, 0.0429, 0.6222], ["Se", "4a", 0, 0.2835, 0.0216], ["Se", "4a", 0, 0.3114, 0.2926], ["Se", "4a", 0, 0.3525, 0.687], ["Se", "4a", 0, 0.4956, 0.4007]], "relaxed_in": "r²SCAN+rVV10", "starting_structure": "a calculated one from the Alexandria database"}, "values": {"host_band_gap_eV": 2.27, "stable_charges": [1, 0, -1], "further_charges_may_be_stable": true, "transition_levels": [{"charges": "+1/0", "above_valence_band_eV": 0.09, "below_conduction_band_eV": 2.18}, {"charges": "0/-1", "above_valence_band_eV": 0.3, "below_conduction_band_eV": 1.96}]}, "ground_state": {"method": "r²SCAN+rVV10", "program": "our DFT code", "energy_above_hull_meV_per_atom": 67, "magnetic_order": "none"}, "notes_on_the_results": {"notes": ["Charges from +1 to −1 were calculated, in a supercell of 54 atoms whose images lie 11.0 Å apart. There, at one mean-value k-point, away from Γ, VASP relaxed ten defect structures with PBEsol, and then, with r²SCAN+rVV10, the best at each charge that the defect held. A relaxation stops, often at its first step in the second functional, once it is predicted to gain under 4 meV more in the first or 8 meV in the second, and that gain is counted. One that runs out of steps may have up to 50 meV left. The size correction (after Kumagai and Oba) uses a static permittivity of 12.5 to 16.3 by axis. Of two sites it is on the one that is lowest at a charge of −1, by 0.08 eV in PBEsol. Its other charges were started only there, and on another site its levels may differ.", "VASP then ran HSE06 on three of the defect's structures and on the perfect cell, with the atoms held. Those are the states that were stable in r²SCAN or might become so, and the hybrid hasn't tested any other charge. The valence-band top is the perfect cell's highest level, moved by r²SCAN's step from its k-point to the true top, and the gap of 2.3 eV is HSE06's by our DFT code.", "As the Fermi level rises through the gap, the defect's charge goes from +1 to 0, then −1. (+1/0) lies 0.09 eV above the valence-band top and 2.18 eV below the conduction-band bottom. (0/−1) lies 0.30 eV above the valence-band top and 1.96 eV below the conduction-band bottom.", "Counting from the valence-band top, the study from r²SCAN+rVV10's energies, in the same gap, has (0/−1) at 0.53 eV. That study's energy at a charge of 0 isn't plain r²SCAN's, whose self-interaction tends to spread a carrier. The trapped hole's energy is taken from its orbital, as calculated in the same structure without that carrier.", "At a charge of −1, it has 5 Se at 2.66 to 3.11 Å, where Sr had 8 Se at 3.08 to 3.50 Å (of which 3 Se are now 3.68 to 4.38 Å away), and lies 0.9 Å off the site. At a charge of 0, with one unpaired electron and 82% of the atoms' spin on two Se, it has 5 Se at 2.66 to 3.07 Å, where Sr had 8 Se at 3.08 to 3.50 Å (of which 3 Se are now 3.70 to 4.57 Å away), and lies 1.0 Å off the site. At a charge of +1, it has 6 Se at 2.60 to 3.55 Å, where Sr had 8 Se at 3.08 to 3.50 Å (of which 2 Se are now 3.54 to 3.83 Å away), and lies 0.6 Å off the site, and 2 Se atoms have moved 0.8 Å towards the defect's site, and two Se have formed a bond of 2.44 Å.", "With self-interaction taken out, the study in r²SCAN traps a hole 0.53 eV from the valence-band top, at a charge of 0. Methods can differ by half an eV or more on such a carrier, even on one structure.", "No starting structure put a second hole into the first one's distortion, so a state with two may lie lower than any here, which would deepen its level or add one.", "The charge 0 is stable by only 0.10 eV, which is within this method's error, so it may not be stable at all. The level (+1/0) lies so near the valence-band top that the charge +1 may not be stable."]}, "run_times": {"this_property": ["Our DFT code, r²SCAN single point, 2 runs (18 atoms): 13 s (20 k-points) and 39 s (80 k-points) on 4 vCPUs (AMD EPYC).", "Our DFT code, r²SCAN single point with band energies (18 atoms, 20 k-points, bands at 48 k-points): 17 s on 16 vCPUs (AMD EPYC).", "Our DFT code, r²SCAN single point with band energies, 2 runs (18 atoms): 20 s (20 k-points, bands at 8 k-points) and 31 s (81 k-points, bands at 4 k-points) on 4 vCPUs (AMD EPYC).", "Our DFT code, HSE06 single point with band energies (18 atoms, 20 k-points, bands at 1 k-point): 3.3 min on 16 vCPUs (AMD EPYC).", "Our DFT code, r²SCAN DFPT Γ-point phonons, permittivity and Born charges with their ground state (18 atoms, 40 k-points, further k-points of its own for the field's response): 2.8 min on 16 vCPUs (AMD EPYC).", "pydefect, finite-size charge corrections, 19 runs: 2 to 5 s each on 4 vCPUs, summing to 49 s.", "Its runs, timed or not, include those on the perfect crystal, and the semilocal search for the defect's structures."]}}